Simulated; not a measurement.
{"material": "amorphous Hf₄₁Ta₃₇Ge₂₂ oxide", "nominal_atomic_percent": {"Ge": 6.91, "Hf": 12.87, "O": 68.6, "Ta": 11.62}, "how_its_cells_were_made": "The learned potential PET-MAD-S 1.6 cooled 6 melts of about 102 atoms (starting temperature 4200 to 4500 K) at 93 to 99 K/ps, with its pressure corrected to DFT's, to 45% of their starting temperature, and then to 300 K in a few ps. VASP, in r²SCAN+rVV10 without spin, then relaxed each glass's atoms and volume at 0 K. Springs kept the hot anions from pairing. So fast a quench leaves more disorder than a real glass has, and the composition may really crystallise or unmix.", "cell": "Number 1 of 6. One cell's values scatter about the glass's.", "atoms_in_the_cell": {"Ge": 7, "Hf": 13, "O": 70, "Ta": 12}, "structure": {"method": "A learned potential's quench, last relaxed in r²SCAN+rVV10 by our DFT code.", "cubic_cell_side_angstrom": 11.077, "positions_angstrom": {"Ge": [[9.93, 6.59, 8.94], [4.86, 2.66, 4.34], [6.04, 6.02, 10.06], [3.13, 6.5, 6.06], [8.71, 6.97, 3.08], [5.74, 4.98, 2.13], [10.01, 7.15, 0.51]], "Hf": [[1.68, 9.13, 1.84], [8.23, 3.79, 8.75], [1.35, 0.02, 9.91], [7.71, 2.71, 2.38], [2.33, 9.7, 4.95], [4.67, 0.1, 2.48], [10.78, 1.12, 1.67], [10.03, 9.85, 4.62], [7.71, 10.2, 2.22], [1.69, 3.97, 10.73], [7.85, 9.03, 9.67], [0.87, 0.83, 6.49], [8.26, 1.36, 5.65]], "O": [[1.08, 4.38, 3.57], [7.65, 1.81, 9.94], [8.11, 9.76, 0.36], [8.31, 2.62, 4.19], [5.15, 5.56, 0.47], [6.43, 0.49, 6.69], [0.84, 1.57, 3.31], [9.41, 8.19, 5.7], [7.53, 5.13, 10.01], [6.39, 3.07, 8.14], [0.67, 9.35, 3.58], [4.24, 9.53, 5.72], [0.46, 6.76, 8.21], [7.93, 10.61, 4.88], [2.38, 0.53, 5.3], [2.83, 7.48, 7.42], [6.0, 10.2, 9.35], [7.33, 5.28, 6.95], [3.85, 3.44, 7.32], [2.73, 4.44, 1.47], [5.93, 3.3, 5.52], [1.34, 9.03, 9.58], [4.81, 1.35, 9.12], [1.3, 10.85, 0.97], [6.35, 7.75, 10.27], [3.35, 10.61, 10.38], [5.14, 5.58, 8.65], [10.37, 6.45, 3.12], [2.23, 7.41, 4.86], [1.44, 4.28, 8.67], [9.74, 5.0, 8.02], [0.33, 2.87, 6.55], [5.52, 3.29, 2.75], [6.0, 9.7, 3.52], [3.19, 9.94, 3.07], [10.42, 5.76, 10.56], [0.85, 2.86, 1.16], [0.61, 9.88, 6.04], [4.58, 6.08, 2.83], [9.26, 2.33, 1.33], [5.14, 0.9, 4.35], [9.92, 2.93, 9.53], [2.34, 0.8, 8.02], [1.85, 6.84, 2.52], [10.62, 5.68, 5.64], [3.55, 3.59, 10.16], [5.49, 9.97, 1.07], [7.43, 4.73, 2.04], [7.74, 6.37, 4.39], [8.54, 1.97, 7.55], [9.54, 11.0, 2.75], [8.48, 7.38, 8.12], [10.97, 0.39, 8.33], [3.44, 1.62, 2.09], [3.4, 8.22, 0.92], [8.48, 6.95, 1.33], [8.28, 10.75, 8.66], [4.7, 5.85, 5.89], [10.44, 0.38, 10.79], [2.22, 6.15, 10.66], [3.91, 7.97, 9.54], [8.73, 8.71, 3.25], [10.1, 0.67, 5.5], [6.69, 8.46, 6.2], [9.63, 8.04, 10.07], [0.15, 8.18, 1.07], [1.95, 5.18, 6.0], [1.7, 2.02, 10.02], [6.75, 0.92, 2.18], [3.24, 3.22, 4.3]], "Ta": [[0.77, 6.02, 4.24], [4.66, 9.38, 10.54], [9.54, 1.13, 9.33], [6.58, 0.98, 8.58], [3.29, 2.37, 8.75], [2.09, 2.82, 2.74], [0.44, 4.59, 7.12], [2.11, 7.44, 9.16], [5.53, 4.49, 7.05], [7.99, 7.12, 6.19], [5.96, 10.08, 5.36], [3.21, 6.33, 1.41]]}}, "density": {"method": "The volume that VASP's r²SCAN+rVV10 gave after the learned potential's quench.", "known_error": "It was 4% from the measured density (root mean square) in 45 oxide glasses and dense films.", "g_per_cm3": 7.48}, "thermal_conductivity": {"method": "Calculated by the harmonic theory of Allen and Feldman, in r²SCAN+rVV10 without spin, by our plane-wave PAW DFT code. That relaxed the cell's atoms again at its volume, to 0.003 eV/Å, and found its force constants by perturbation theory, at 500 eV and Γ. They were interpolated to 4×4×4 wavevectors, with the long-ranged forces of the Born charges. A mode's diffusivity sums its couplings to the others by the heat flux, and we gave that sum's delta function a Gaussian's standard deviation of 1.1 meV, which is four spacings of the lower half of the modes. The modes have Bose–Einstein statistics, and the structure is frozen at every temperature. Anharmonicity, the long free paths of sound waves, any electrons' heat and a film's interfaces are left out.", "known_error": "It usually reads low, and it failed its check on films. For about 55 bulk oxide glasses at room temperature, it gave a median 0.8 of the measured value, and 0.65 to 1.1 for eight in ten. About a quarter of those were measured as diffusivities, which we multiplied by our own heat capacities. For 19 oxide and nitride films the median was 0.8 too, but that range was 0.5 to 1.6, and it predicted the changes between one laboratory's films no better than assuming none. In–Zn and In–Ga–Zn oxides read 0.45 to 0.75, and no oxide of Hf or Zr could be checked. Other temperatures are nearly unchecked, and the cold values can be much lower still, as Si₃N₄'s was at 100 K.", "at_300_k_w_per_m_k": 0.687, "along_x_y_and_z_at_300_k_w_per_m_k": [0.724, 0.655, 0.68], "by_temperature_w_per_m_k": {"100 K": 0.36, "150 K": 0.479, "200 K": 0.569, "250 K": 0.636, "300 K": 0.687, "400 K": 0.753, "500 K": 0.792, "600 K": 0.816}}, "dielectric_response": {"method": "Perturbation theory in r²SCAN+rVV10 by our DFT code, on a shifted 2×2×2 mesh, with the ions' part from the harmonic modes at Γ. One soft mode can dominate that part in a cell.", "known_error": "These weren't themselves checked against measurements. In 356 oxide cells both constants were a median 2% above those of a method in VASP, whose static constant erred by about 25% against measured oxides. That one was 1.6 to 1.8 times too high for five of nine films with much La or Zr, and only 0.4 to 0.6 of the four highest measured constants, those of Nb₂O₅, SrTa₂O₆, LaLuO₃ and a bismuth borate.", "electronic_dielectric_constant": 3.98, "static_dielectric_constant": 16.7, "mean_born_charges_e": {"Ge": 3.7, "Hf": 5.0, "O": -2.31, "Ta": 5.92}}, "run_times": ["r²SCAN+rVV10 relaxation, perturbation theory with a field and Allen–Feldman sums in our DFT code (102 atoms): 654 s on 16 vCPUs (AMD EPYC)."]}